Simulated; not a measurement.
{"property": "adsorption energy", "adsorbate": "Mo(C6H6)2", "adsorbate_name": "bis(benzene)molybdenum", "adsorbate_formula": "C12H12Mo", "surface": "bare Cu₂O(111)", "series": ["Adsorption of compounds of Mo on bare Cu₂O(111), changing the ligands", "Adsorption of Mo(C6H6)2 on bare oxides, changing the oxide"], "definition": "The energy of the slab with one adsorbate, less those of the relaxed clean slab and the free adsorbate, so that a negative one means binding. It has no zero-point, thermal or spin–orbit term.", "method": "Plane-wave PAW DFT, with a dipole correction and Gaussian smearing of 0.01 eV, extrapolated to none. r²SCAN+rVV10 relaxed the slabs at a cutoff of 570 eV with the Γ point. rev-vdW-DF2, RPBE-D3, HSE06-D3 and ωB97M-V are self-consistent single points on those structures, at 510 eV (570 for ωB97M-V). D3 is the dftd3 library's, with zero damping for RPBE and Becke–Johnson damping for HSE06. The free adsorbate is in a box, at Γ, relaxed from a conformer that the learned potential OrbMol chose. The DFT code's cutoffs are the middle of a smooth edge, and its single points have its search for lower electronic states. The slab's runs have no spin, and that with the adsorbate was tested for a magnetic state.", "slab": "The slab was cut from the bulk crystal, with 4 trilayers, of which the lowest 2 are held. Its back is bare and relaxed. Its cell has 32 O and 64 Cu, and one adsorbate on one side, which is 0.81 per nm².", "search": "The learned potential PET-MAD with D3 and another learned potential proposed poses from 240 starts and 48 further moves. DFT took a few steps in 10 trials, and went on to relax 4. The search was for the whole molecule, and didn't look for its reactions, whose products may lie much lower. Starts were put in contact, so a barrier may lie between the gas and a structure here.", "known_errors": "Against 25 measured energies of small molecules on bare MgO, TiO₂ and ZnO, r²SCAN+rVV10 passed our check. It missed them by 0.12 eV on average (20% of their mean), always binding too strongly, and changes between like cases by 0.08 eV (23%). The other methods' errors in the energies were 9% in rev-vdW-DF2, 17% in RPBE-D3, 24% in HSE06-D3 and 19% in ωB97M-V. None of those adsorbates had Mo, so this case counts as unchecked. In 76 adsorptions of molecules on silicon and, less often, its oxide and nitride, mostly weak ones, the mean differences from our values corrected to CCSD(T) were 8% (0.05 eV) for r²SCAN+rVV10, 10% for rev-vdW-DF2, 12% for ωB97M-V, 15% for RPBE-D3 and 17% for HSE06-D3. In 70 random cases, two searches that were at least as thorough as this one differed by over 0.05 eV in five (by up to 1.2 eV, or about 50%), and in a sixth only one of them found a minimum with the molecule whole. So a lower structure is missed in a few per cent or more. In 25 cases, 1.3 to 2 times the area moved the energy by 0.02 eV on average (1%), and 0.19 at most. In 27 cases on nine crystalline faces, a slab half as thick again moved it by 0.01 eV on average (1%) and 0.08 at most, but on rutile TiO₂(110) the thickness moved it by up to 0.3 eV (12%).", "notes": ["This is the stoichiometric face, whose singly bonded Cu have sunk sideways, 1.6 Å from their sites, and move easily. A face without them may be more stable, and wasn't tried.", "Relaxed again without the adsorbate, the slab ended 0.11 eV below its first form in r²SCAN+rVV10, and the energies count from that lower one. The search was then made again on the lowered slab, and its counts are of that second one."], "adsorption_energy_eV": {"r²SCAN+rVV10": -1.37, "rev-vdW-DF2": -1.06, "RPBE-D3": -1.35, "HSE06-D3": -1.46, "ωB97M-V": -1.31}, "agreement": "The 5 functionals agree on the sign. They span 0.40 eV, or 29% of r²SCAN+rVV10's value.", "lower_product_from_another_start": {"about": "So in r²SCAN+rVV10 the whole adsorbate is at best metastable. The barrier to this wasn't calculated and may be high, and other products may lie lower.", "binding": "It is split into C6H6MoO (with O from the slab, bonded to the surface's O) and C6H6 (bonded to the surface's Cu). Within the adsorbate 6 Mo–C bonds opened. Within the slab 4 Cu–O bonds opened and 1 Cu–O bond formed.", "energy_from_the_same_zero_eV": {"r²SCAN+rVV10": -2.91, "rev-vdW-DF2": -2.57, "RPBE-D3": -3.86, "HSE06-D3": -2.75, "ωB97M-V": -2.14}}, "log10_of_the_desorption_rate_per_s": {"about": "Only an estimate, which takes the binding energy for the barrier. Its prefactor of 1e16 per second is assumed, and could be off by two or three powers of ten. Each 0.1 eV of error in the energy is about another, and r²SCAN+rVV10 mostly binds too strongly, so the true rate is probably higher, and may lie outside the range. A reaction may come first.", "150 °C": {"r²SCAN+rVV10": 0, "range_over_the_functionals": [-1, 3]}, "300 °C": {"r²SCAN+rVV10": 4, "range_over_the_functionals": [3, 7]}}, "in_r²SCAN+rVV10": {"geometry": {"about": "A bond here is a distance within 0.4 Å of the sum of two covalent radii, or 0.3 Å with H.", "binding": "2 of its C are each bonded to 1 Cu of the surface.", "bonds_to_the_surface": {"adsorbate C (which had bonds to 2 C, 1 H and 1 Mo) to surface Cu (which had bonds to 1 O)": {"ang": [2.12, 2.16], "bond_index_ICOBI": [0.19, 0.15]}}, "height_of_its_lowest_C_over_the_outermost_O_ang": 1.71, "its_most_changed_bonds_free_and_adsorbed_ang": {"Mo–C": [[2.277, 2.232], [2.276, 2.231], [2.277, 2.258], [2.277, 2.296]], "C–C": [[1.417, 1.457], [1.417, 1.441], [1.417, 1.434], [1.417, 1.421]]}, "largest_move_in_the_slab_but_for_H_ang": {"Cu": 0.92}, "shortest_distance_to_its_periodic_images_ang": 6.99}, "parts_of_the_energy_eV": {"straining_the_slab": 0.46, "straining_the_adsorbate": 0.12, "joining_the_two_in_those_shapes": -1.95}, "rVV10's_term_within_the_whole_eV": -0.59, "bader_charges_e": {"net_on_the_adsorbate's_atoms": 0.08, "at_its_closest_bonds_before_and_after": {"adsorbate C (which had bonds to 2 C, 1 H and 1 Mo)": [-0.11, -0.22], "surface Cu (which had bonds to 1 O)": [0.33, 0.56]}}, "dipole_of_the_free_adsorbate_debye": 0.0, "shift_of_the_vacuum_level_on_adsorption_eV": -1.11, "structure": {"about": "In Å, from the slab's nearest atom, with z along the outward normal.", "cell_ang": [[11.965, 0.0, 0.0], [-5.982, 10.362, 0.0], [0.0, 0.0, 30.0]], "adsorbate": ["Mo -0.36 -0.60 4.00", "C -1.26 -1.17 6.02", "C -1.69 0.15 5.71", "C -0.74 1.16 5.40", "C 0.64 0.86 5.44", "C 1.07 -0.44 5.78", "C 0.12 -1.46 6.05", "H -1.99 -1.94 6.23", "H -2.75 0.37 5.66", "H -1.08 2.15 5.14", "H 1.37 1.63 5.21", "H 2.13 -0.68 5.78", "H 0.46 -2.47 6.28", "C 0.96 -1.42 2.40", "C -0.09 -2.35 2.58", "C -1.45 -1.94 2.51", "C -1.79 -0.58 2.28", "C -0.75 0.37 1.99", "C 0.64 -0.07 2.02", "H 2.00 -1.73 2.43", "H 0.14 -3.39 2.82", "H -2.24 -2.66 2.70", "H -2.83 -0.28 2.24", "H -0.97 1.42 1.89", "H 1.43 0.68 2.00"], "nearest_atoms_of_the_slab": ["Cu 0.00 0.00 0.00", "O -0.71 3.02 0.33", "O 2.88 -1.45 0.12", "Cu -2.21 2.26 -0.30", "O -3.56 -2.15 0.29", "Cu -3.75 -0.48 -0.40", "Cu 2.73 0.24 -0.49", "Cu -1.94 -2.66 -0.33", "Cu 1.35 -2.25 -0.46", "Cu 0.89 2.59 -0.41", "O 2.64 2.08 -0.70", "O -0.21 -3.21 -0.70", "Cu -0.25 -4.99 -0.25", "O -3.75 1.33 -0.74", "Cu 4.10 -2.64 -0.41", "O -0.57 0.10 -1.82"]}}, "orbital_levels_from_the_vacuum_eV": {"about": "A thin slab's edges differ from a thick crystal's, and may be those of either face. An empty level within 1.2 eV of the vacuum is left out.", "r²SCAN+rVV10": {"free_adsorbate": {"highest_filled": -3.15, "lowest_empty": -1.27}, "clean_slab_on_the_mesh": {"highest_filled": -5.04, "lowest_empty": -4.18}, "with_the_adsorbate_on_the_mesh": {"highest_filled": -3.49, "lowest_empty": -3.04, "shares_of_those_on_the_adsorbate": [0.96, 0.02]}}, "HSE06": {"free_adsorbate": {"highest_filled": -3.77}, "clean_slab_on_the_mesh": {"highest_filled": -5.63, "lowest_empty": -3.61}, "with_the_adsorbate_on_the_mesh": {"highest_filled": -4.03, "lowest_empty": -2.56, "shares_of_those_on_the_adsorbate": [0.97, 0.02]}}}, "runs_below": "They are those on the slab with its adsorbate, and any that ran out of memory. The references' had like inputs, and are left out with their warnings. The first steps were stopped after six on purpose, which the DFT code can call a failure.", "run_times": ["relaxations with a learned potential, and not DFT, 2 runs (121 atoms): 46 to 48 s each on one shared H100.", "search for poses with the learned potential PET-MAD-S 1.6.0 and D3, 2 runs (121 atoms): 1,033 to 1,312 s each on 16 vCPUs (Intel Xeon).", "r²SCAN+rVV10 first steps from several poses in the DFT code, 6 runs (121 atoms): 221 to 602 s each on 8 vCPUs (AMD EPYC).", "r²SCAN+rVV10 relaxation, 10 runs (121 atoms): 59 to 1,218 s each on 8 vCPUs (AMD EPYC, Intel Xeon).", "r²SCAN+rVV10 single point, 5 runs (121 atoms): 460 to 622 s each on 8 vCPUs (AMD EPYC).", "run in the DFT code that needed more memory, 4 runs: 201 to 2,410 s each on 8 vCPUs (AMD EPYC, Intel Xeon).", "r²SCAN+rVV10 single point, 2 runs (121 atoms): 245 to 501 s each on 16 vCPUs (AMD EPYC, Intel Xeon).", "rev-vdW-DF2 and RPBE single points, 2 runs (121 atoms): 55 to 113 s each on 8 vCPUs (AMD EPYC, Intel Xeon).", "HSE06 single point, 2 runs (121 atoms): 857 to 2,336 s each on 8 vCPUs (AMD EPYC, Intel Xeon).", "ωB97M-V single point, 2 runs (121 atoms): 1,292 to 1,462 s each on 16 vCPUs (AMD EPYC)."]}